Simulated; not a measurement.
{"formula": "CsTa(PO4)2", "space_group": "C2/m", "property": "phonon spectrum", "method": {"name": "harmonic phonons by finite displacements in r²SCAN", "program": "Our DFT code for the forces and phonopy 4.13 for the interpolation, with our own scripts for the force constants and sums", "known_error": "In our tests of r²SCAN, 11 of 136 crystals with a measured structure had an imaginary mode, and in 7 crystals whose lowest mode was at 20i to 73i cm⁻¹, VASP's lay within 9 cm⁻¹ of it."}, "notes": ["The LO–TO splitting is from Born charges and ε∞ found by perturbation theory in our DFT code with r²SCAN.", "The zone's boundary is listed only where a wave doubles the cell.", "A negative frequency is an imaginary one.", "Wavevectors q are in the reciprocal axes of the conventional cell.", "The values leave out spin–orbit coupling.", "The remaining notes are on the crystal's structure and ground state.", "In a wide-gap oxide of Ti, V, Nb, Ta, Mo or W, the gap in r²SCAN is typically 0 to 15% below the measured edge of absorption, by our tests."], "caution": "Some of these results are doubtful; see the notes after them.", "structure": {"cell": {"a": 8.737, "b": 5.246, "c": 8.879, "beta": 93.39}, "sites": [["Cs", "2a", 0, 0, 0], ["Ta", "2c", 0, 0, 0.5], ["P", "4i", 0.3563, 0, 0.6922], ["O", "4i", 0.2113, 0, 0.5813], ["O", "4i", 0.322, 0, 0.8531], ["O", "8j", 0.0486, 0.2636, 0.3521]], "relaxed_in": "r²SCAN", "starting_structure": "a calculated one from the Materials Project"}, "values": {"has_imaginary_modes": null, "highest_frequency_cm-1": 1291, "optical_frequencies_at_gamma_cm-1": [36, 48, 51, 70, 112, 128, 160, 160, 227, 228, 233, 234, 244, 330, 347, 382, 387, 421, 447, 509, 538, 592, 601, 624, 626, 899, 899, 928, 935, 1044, 1097, 1223, 1291], "frequencies_at_zone_boundary_cm-1": {"q = (1, 0, 0)": [-13, 46, 52, 55, 61, 74, 135, 147, 167, 187, 189, 222, 243, 259, 283, 284, 299, 318, 375, 405, 408, 434, 514, 540, 593, 606, 632, 648, 900, 914, 933, 1039, 1052, 1170, 1231, 1240], "q = (1, 0, 1/2)": [-9, 48, 56, 61, 66, 73, 131, 137, 172, 187, 189, 222, 243, 259, 281, 284, 298, 317, 375, 401, 417, 434, 514, 540, 593, 606, 626, 652, 900, 915, 933, 1040, 1051, 1165, 1230, 1244], "q = (0, 0, 1/2)": [26, 28, 30, 41, 42, 46, 73, 111, 128, 162, 164, 224, 229, 230, 235, 246, 330, 374, 383, 387, 420, 447, 517, 538, 592, 602, 626, 635, 899, 899, 928, 935, 1066, 1097, 1289, 1290], "q = (1/2, 1/2, 0)": [42, 48, 57, 57, 73, 110, 124, 162, 173, 178, 208, 232, 236, 239, 261, 297, 302, 326, 369, 391, 414, 439, 507, 537, 606, 612, 630, 633, 896, 927, 937, 1039, 1047, 1178, 1231, 1235], "q = (1/2, 1/2, 1/2)": [46, 52, 57, 61, 71, 110, 125, 161, 172, 178, 208, 223, 237, 240, 264, 295, 302, 326, 369, 391, 416, 438, 506, 537, 602, 617, 630, 632, 896, 928, 937, 1037, 1048, 1173, 1231, 1238]}, "dispersion_cm-1": {"(ζ, 0, 0)": {"ζ = 0": [0, 0, 0, 36, 50, 51, 70, 112, 128, 160, 161, 227, 228, 234, 244, 320, 330, 357, 383, 387, 421, 447, 525, 538, 592, 601, 626, 626, 899, 928, 935, 1039, 1097, 1101, 1225, 1291], "ζ = 1/2*": [-41, 28, 44, 49, 53, 64, 88, 140, 150, 176, 182, 229, 242, 246, 258, 287, 311, 333, 381, 394, 420, 442, 514, 543, 587, 609, 627, 647, 899, 921, 931, 1045, 1055, 1152, 1228, 1268], "ζ = 1": [-13, 46, 52, 55, 61, 74, 135, 147, 167, 187, 189, 222, 243, 259, 283, 284, 299, 318, 375, 405, 408, 434, 514, 540, 593, 606, 632, 648, 900, 914, 933, 1039, 1052, 1170, 1231, 1240]}, "(0, ζ, 0)": {"ζ = 0": [0, 0, 0, 36, 48, 53, 70, 112, 128, 159, 163, 227, 228, 233, 234, 319, 330, 347, 382, 421, 424, 447, 509, 538, 592, 603, 624, 626, 899, 928, 935, 1044, 1097, 1098, 1223, 1291], "ζ = 1/2*": [18, 49, 54, 57, 116, 127, 139, 153, 164, 188, 210, 220, 230, 237, 259, 299, 303, 323, 369, 396, 412, 437, 502, 540, 602, 606, 624, 644, 916, 921, 926, 1039, 1056, 1168, 1225, 1241], "ζ = 1": [-13, 46, 52, 55, 61, 74, 135, 147, 167, 187, 189, 222, 243, 259, 283, 284, 299, 318, 375, 405, 408, 434, 514, 540, 593, 606, 632, 648, 900, 914, 933, 1039, 1052, 1170, 1231, 1240]}, "(0, 0, ζ)": {"ζ = 0": [0, 0, 0, 36, 48, 51, 87, 112, 128, 160, 160, 227, 228, 234, 234, 244, 330, 374, 382, 387, 421, 447, 517, 538, 592, 601, 626, 635, 899, 899, 928, 935, 1066, 1097, 1288, 1291], "ζ = 1/4*": [16, 18, 27, 34, 46, 49, 81, 111, 128, 161, 162, 225, 228, 232, 234, 245, 330, 374, 382, 387, 421, 447, 517, 538, 592, 601, 626, 635, 899, 899, 928, 935, 1066, 1097, 1288, 1290], "ζ = 1/2": [26, 28, 30, 41, 42, 46, 73, 111, 128, 162, 164, 224, 229, 230, 235, 246, 330, 374, 383, 387, 420, 447, 517, 538, 592, 602, 626, 635, 899, 899, 928, 935, 1066, 1097, 1289, 1290]}}, "density_of_states": {"bin_width_cm-1": 100, "percent_of_modes": [15, 14, 16, 10, 6, 7, 10, 0, 1, 8, 5, 3, 6], "percent_imaginary": 0.4}, "mean_frequency_cm-1": null, "zero_point_energy_meV_per_atom": null, "vibrational_entropy_J_per_K_mol_atoms": null, "isochoric_heat_capacity_J_per_K_mol_atoms": null}, "ground_state": {"method": "r²SCAN", "program": "our DFT code", "energy_above_hull_meV_per_atom": 0, "magnetic_order": "none"}, "notes_on_the_results": {"notes": ["The force constants are from frozen waves at 6 distinct wavevectors, on a superlattice that is at least 10 Å across. One more wave was calculated, where the interpolation was imaginary. 3 further waves were calculated apart, and the interpolation doesn't use them.", "It isn't settled whether any mode is imaginary. The lowest calculated mode is 13i cm⁻¹ at q = (1/2, 0, −1/4). That mode's stiffness is within the calculation's noise of zero. It has 91% of its kinetic energy on O. O moves furthest.", "The optical frequencies at Γ are without the shift of the longitudinal modes, which takes none above the highest.", "The sums over the modes don't count as values, since they need every mode to be real, which is in doubt. With every imaginary mode, which is 0.4% of all, taken as a real one of the same size, the sums over the zone give a mean frequency of 463 cm⁻¹, a zero-point energy of 86.1 meV per atom, and at 298 K an entropy of 20.8 and a heat capacity of 16.8 J/(K·mol of atoms). The lowest gap in the spectrum runs from 447 to 501 cm⁻¹.", "The dispersion's lines are in the reciprocal axes of the conventional cell, and run from Γ up to the wave that doubles the primitive cell. A point with * is interpolated, which is least sure for the lowest branches, and can make a real mode imaginary. At ζ = 0 the longitudinal modes have their shift for that direction. A mode with * that lies below the lowest calculated one may be the interpolation's own error. Here the interpolation may well make the lowest modes too soft."]}, "run_times": {"this_property": ["Our DFT code, r²SCAN single point, 81 runs: from 9 s (12 atoms, 60 k-points) to 29 s (24 atoms, 32 k-points) on 4 vCPUs (AMD EPYC), summing to 29 min.", "Our DFT code, r²SCAN single point, 76 runs: from 7 s (24 atoms, 32 k-points) to 35 s (48 atoms, 24 k-points) on 16 vCPUs, summing to 23 min.", "Our DFT code, r²SCAN DFPT permittivity and Born charges with their ground state (12 atoms, 50 k-points, further k-points of its own for the field's response): 10 s on 16 vCPUs (AMD EPYC).", "phonopy, phonon spectrum and thermal properties from given force constants (12 atoms): 4 s on 4 vCPUs (AMD EPYC).", "phonopy, phonon density of states from given force constants (12 atoms): 3 s on 4 vCPUs (AMD EPYC).", "phonopy, phonon dispersion from given force constants (12 atoms): 2 s on 4 vCPUs (AMD EPYC).", "Together these used 8.2 vCPU-hours."]}}